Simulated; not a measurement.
{"formula": "Nb3O7Cl", "space_group": "Pnma", "property": "effective masses", "method": {"name": "r²SCAN without spin–orbit coupling or phonons, as the bare bands' conductivity masses, averaged over each edge's carriers at 300 K", "program": "The DFT code and BoltzTraP2 26.3.1", "known_error": "We have no test on bands as narrow as its holes', whose masses depend strongly on the functional, and whose real carriers often hop as small polarons, while in our tests the electrons' masses of 12 semiconductors were 8% off HSE06's."}, "notes": ["A carrier's mass is the harmonic mean over directions.", "The distance to the next band is the least at one k-point, among the states within 0.1 eV of the edge.", "The remaining notes are on the crystal's structure and ground state.", "The gap in r²SCAN is typically 20 to 30% too narrow, by our tests."], "structure": {"cell": {"a": 15.595, "b": 10.953, "c": 3.847}, "sites": [["Nb", "4c", 0.0307, 0.25, 0.0474], ["Nb", "8d", 0.164, 0.5361, 0.0011], ["O", "4c", 0.0242, 0.25, 0.5137], ["O", "8d", 0.0668, 0.6253, 0.9943], ["O", "8d", 0.1139, 0.1163, 0.0056], ["O", "8d", 0.2001, 0.5298, 0.5021], ["Cl", "4c", 0.2587, 0.25, 0.5066]], "relaxed_in": "r²SCAN", "starting_structure": "a measured one from the Crystallography Open Database"}, "values": {"electron_mass_mₑ": 0.78, "electron_masses_by_direction_mₑ": {"along c": 0.43, "along b": 0.9, "along a": 2.5}, "electron_density_of_states_mass_mₑ": 1.0, "effective_density_of_conduction_states_at_300_K_per_cm3": 2.5e+19, "conduction_bottom_at": "Γ", "distance_to_the_next_conduction_band_eV": 0.0, "hole_mass_mₑ": 6.1, "hole_masses_by_direction_mₑ": {"along c": 4.1, "along b": 6.8, "along a": 9.6}, "hole_density_of_states_mass_mₑ": 6.6, "effective_density_of_valence_states_at_300_K_per_cm3": 4.2e+20, "valence_top_at": "Γ", "distance_to_the_next_valence_band_eV": 0.0}, "ground_state": {"method": "r²SCAN", "program": "dft", "energy_above_hull_meV_per_atom": 0, "magnetic_order": "none"}, "run_times": {"this_property": ["r²SCAN single point with band energies, 6 runs (44 atoms, 20 k-points): from 18 s (bands at 24 k-points) to 1.8 min (bands at 320 k-points) on 16 vCPUs (AMD EPYC), summing to 8.1 min.", "BoltzTraP2, band interpolation and Boltzmann transport (44 atoms, 20 bands, 579 irreducible k-points): 13 s on 4 vCPUs (AMD EPYC).", "Together these used 2.2 vCPU-hours."]}}